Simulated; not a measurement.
{"formula": "K4H2S", "space_group": "I4_1/amd", "property": "refractive index and optical absorption", "method": {"name": "r²SCAN+rVV10 by independent particles, moved to HSE06's gap, without excitons, local fields, phonons or spin–orbit coupling", "program": "dft", "known_error": "In our tests on 54 crystals with direct gaps over 1.2 eV, it missed the refractive index measured below the gap by 3% on average, while Abbe numbers were about a quarter too high, and absorption near the edge was often only half the measured."}, "notes": ["Coordinates of k are in the reciprocal axes of the conventional cell.", "The remaining notes are on the crystal's structure and ground state.", "The gap in r²SCAN+rVV10 is typically 20 to 30% too narrow, by our tests."], "structure": {"origin_choice": 2, "cell": {"a": 9.27, "c": 8.939}, "sites": [["K", "16h", 0, 0.0719, 0.6948], ["H", "8c", 0, 0, 0], ["S", "4b", 0, 0.25, 0.375]], "relaxed_in": "r²SCAN+rVV10", "starting_structure": "a calculated one from the Alexandria database"}, "values": {"refractive_index_at_long_wavelengths": 1.67, "electronic_permittivity": 2.79, "refractive_index_at_589_nm": 1.73, "refractive_index_at_589_nm_by_polarisation": {"across c": 1.74, "along c": 1.7}, "birefringence_at_long_wavelengths": 0.033, "birefringence_at_589_nm": 0.043, "abbe_number": 17, "onset_of_direct_absorption_at_1_per_μm_eV": 4.36, "onset_above_band_gap_eV": 0.0, "onset_of_direct_absorption_at_10_per_μm_eV": 4.4, "direct_absorption_at_589_nm_per_μm": 0, "efficiency_of_an_ideal_solar_cell_0.5_μm_thick_by_direct_absorption_percent": 0.0}, "ground_state": {"method": "r²SCAN+rVV10", "program": "dft", "energy_above_hull_meV_per_atom": 39, "magnetic_order": "none"}, "notes_on_the_results": {"notes": ["Every transition is moved up by 0.72 eV, which makes the least direct gap 4.36 eV, as in HSE06. That is also its band gap, to within 0.02 eV.", "The transition across r²SCAN+rVV10's least direct gap, at a point near k = (0.33, 0.33, 0.01), is weak: its Kane energy 2|p|²/m is 0.18 eV, as a mean over polarisations (0.27 across c and 0.00 along c). The first transition at that point whose mean Kane energy is 1 eV or more lies 0.04 eV higher. But absorption is strong just above that gap, so the transition across the least direct gap doesn't describe the edge.", "The polarisations' onsets lie close together: their spread, from where one reaches 1 per μm to where all do, is 0.01 eV.", "Up to 11 eV, the mean ε₂, smoothed by 0.1 eV, has 5 peaks, of which the lowest in energy and the most prominent are 3.3 at 4.5 eV, 3.6 at 5.3 eV, 3.4 at 5.7 eV and 2.6 at 6.8 eV.", "The onsets share the error of HSE06's gap. In our tests on crystals other than halides to which it gave 4 to 6 eV, HSE06 missed 14 measured band gaps by 0.4 eV on average, nearly always too narrow, and 28 edges of absorption by as much, either way."]}, "run_times": {"this_property": ["HSE06 single point with band energies (14 atoms, 3×3×3 k-mesh, bands at 7 k-points): 20 s on 16 vCPUs (Intel Xeon).", "r²SCAN+rVV10 single point with independent-particle optics (14 atoms, 45 k-points, 113 bands, k·p interpolation between the k-points): 50 s on 4 vCPUs (Intel Xeon).", "r²SCAN+rVV10 single point with independent-particle optics (14 atoms, 45 k-points, 1 k-point for the optics, 34 empty bands): 38 s on 4 vCPUs (Intel Xeon).", "Together these used 11 vCPU-minutes."]}}